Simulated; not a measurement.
{"formula": "Y4Ga2O9", "space_group": "Pbcn", "property": "relaxed structure and formation energy", "method": {"name": "r²SCAN", "program": "dft", "known_error": "On oxides and halides in our tests, it missed measured formation enthalpies by 0.07 eV per atom and volumes by 1% on average. Its competing phases and elements may have used any of our builds. Put on one zero, their energies agreed within 0.13 meV per atom in nine of ten, but about one magnetic run in fifty ended in another state."}, "notes": ["A learned potential took the relaxation's first steps, and DFT finished it. No distortion of lower symmetry was looked for, except any that an order of spins or orbitals brings, so the crystal may be unstable against one.", "The hull is built from a list of measured and predicted phases of these elements, in the same method. Most of those were relaxed by a learned potential and then loosely by DFT, which in a few left the potential's cell as it was.", "In our tests the cohesive energies of 22 transition metals missed by 0.4 eV per atom on average, and a compound carries its elements' errors in proportion.", "A label such as Y1 counts that element's sites, in the structure's order.", "The formation energy is relative to hcp Y (ferromagnetic in r²SCAN, unlike the real metal; the moments lower that metal by about 40 meV per Y atom), α-Ga and O₂ molecules.", "The relaxed crystal is itself among the listed phases, one from the Materials Project.", "The gap in r²SCAN is typically 20 to 30% too narrow, by our tests."], "structure": {"cell": {"a": 12.75, "b": 5.965, "c": 10.764}, "sites": [["Y", "8d", 0.0226, 0.2451, 0.0772], ["Y", "8d", 0.1231, 0.2466, 0.7126], ["Ga", "8d", 0.2418, 0.4498, 0.4652], ["O", "4c", 0, 0.4551, 0.25], ["O", "8d", 0.0316, 0.0987, 0.8744], ["O", "8d", 0.107, 0.4294, 0.5264], ["O", "8d", 0.1818, 0.0642, 0.1092], ["O", "8d", 0.2451, 0.3008, 0.8655]], "relaxed_in": "r²SCAN", "before_relaxation": {"source": "a calculated one from the Alexandria database", "space_group": "Pbcn", "cell": {"a": 13.018, "b": 6.023, "c": 10.83}, "sites": [["Y", "8d", 0.0241, 0.2453, 0.0764], ["Y", "8d", 0.1215, 0.2443, 0.7129], ["Ga", "8d", 0.2408, 0.4498, 0.4657], ["O", "4c", 0, 0.4539, 0.25], ["O", "8d", 0.0303, 0.0968, 0.8738], ["O", "8d", 0.1068, 0.4278, 0.5264], ["O", "8d", 0.1806, 0.062, 0.1081], ["O", "8d", 0.2424, 0.3, 0.8652]]}}, "values": {"formation_energy_eV_per_atom": -3.252, "energy_above_hull_meV_per_atom": 59, "cohesive_energy_eV_per_atom": 6.43, "band_gap_eV": 4.19, "gap_is_direct": true, "least_direct_gap_eV": 4.19, "density_g_per_cm3": 5.18, "volume_Å3_per_atom": 13.64, "magnetic_order": "none", "dimensions_of_bonding": 3, "is_polar": false, "nearest_neighbours_Å": {"Ga–O": 1.83, "Y–O": 2.23}, "neighbours": {"Y1": "6 O at 2.23 to 2.35 Å [YO₆ octahedron, angles 76 to 109°]", "Y2": "7 O (6 at 2.27 to 2.41 and 1 at 2.95 Å)", "Ga": "4 O (1 at 1.83, 2 at 1.84 and 1 at 1.85 Å) [GaO₄ tetrahedron, angles 101 to 121°]", "O1": "4 Y (2 at 2.26 and 2 at 2.41 Å)", "O2": "4 Y at 2.23 to 2.36 Å", "O3": "1 Ga at 1.84 Å and 3 Y (1 at 2.28 and 2 at 2.29 Å)", "O4": "1 Ga at 1.83 Å and 3 Y (1 at 2.29, 1 at 2.32 and 1 at 2.95 Å)", "O5": "2 Ga at 1.84 and 1.85 Å (109° apart) and 1 Y at 2.29 Å"}, "shortest_distances_of_other_pairs_Å": {"Ga–Ga": 2.99, "Y–Y": 3.24, "Y–Ga": 3.29}, "lowest_mixture_of_other_formulas": [{"formula": "Y3Ga5O12", "space_group": "Ia-3d", "share_of_atoms": 0.533, "formation_energy_eV_per_atom": -2.82, "structure_is_from": "the Materials Project"}, {"formula": "Y2O3", "space_group": "Ia-3", "share_of_atoms": 0.467, "formation_energy_eV_per_atom": -3.871, "structure_is_from": "the Materials Project"}], "energy_above_that_mixture_meV_per_atom": 59}, "notes_on_the_results": {"notes": ["Through its 6 O, Y1 shares edges with 5 Y, and corners with 5 Y (Y–O–Y 113 to 134°) and 3 Ga. Through its 7 O, Y2 shares a face with 1 Y, edges with 3 Y and 1 Ga, and corners with 6 Y and 3 Ga. Through its 4 O, Ga shares an edge with 1 Y, and corners with 6 Y and 2 Ga (Ga–O–Ga 109°).", "Another structure of this formula, one from the Materials Project in space group P2_1/c, lies 29 meV per atom below the crystal. That structure has a formation energy of −3.282 eV per atom and 14.0 Å³ per atom, and is listed with 60 atoms in its primitive cell. On its own mesh of k-points, that structure's gap is 4.3 eV in r²SCAN.", "No moments survive from a start with parallel spins.", "The band gap is direct, at Γ."]}, "run_times": {"relaxation_and_ground_state": ["The learned potential PET-MAD, first guess at the structure, which DFT may not use (60 atoms): 18 s on 4 vCPUs (AMD EPYC).", "r²SCAN single point, 2 runs (60 atoms): 23 s (60 k-points) and 30 s (16 k-points, spin-polarised) on 16 vCPUs.", "r²SCAN relaxation (60 atoms, 16 k-points, 4 steps): 17 s on 16 vCPUs (AMD EPYC).", "r²SCAN single point with band energies, 2 runs (60 atoms, 16 k-points): 19 s (bands at 17 k-points) and 35 s (bands at 50 k-points) on 16 vCPUs (AMD EPYC).", "Together these used 34 vCPU-minutes."]}}